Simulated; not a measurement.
{"formula": "C10H13Cl2NO4", "space_group": "P-1", "property": "band gap", "method": {"name": "HSE06, without phonons or spin–orbit coupling, but for the values that name the coupling", "program": "dft", "known_error": ""}, "notes": ["Coordinates of k are in the reciprocal axes of the conventional cell."], "caution": "The crystal's structure or ground state is in some doubt; see the notes after the results.", "structure": {"cell": {"a": 8.922, "b": 8.935, "c": 9.341, "alpha": 101.33, "beta": 115.95, "gamma": 109.1}, "sites": [["C", "2i", 0.0434, 0.3324, 0.3171], ["C", "2i", 0.1233, 0.6318, 0.7465], ["C", "2i", 0.2206, 0.893, 0.4438], ["C", "2i", 0.2615, 0.8792, 0.2983], ["C", "2i", 0.2404, 0.3721, 0.0191], ["C", "2i", 0.2764, 0.4919, 0.9306], ["C", "2i", 0.2766, 0.0618, 0.5582], ["C", "2i", 0.346, 0.031, 0.2819], ["C", "2i", 0.3608, 0.2052, 0.5372], ["C", "2i", 0.4001, 0.1957, 0.3952], ["H", "2i", -0.0033, 0.4419, 0.811], ["H", "2i", 0.0301, 0.2401, 0.2105], ["H", "2i", 0.049, 0.277, 0.412], ["H", "2i", 0.1127, 0.5421, 0.6407], ["H", "2i", 0.1506, 0.633, 0.9807], ["H", "2i", 0.1119, 0.2501, 0.9275], ["H", "2i", 0.1748, 0.452, 0.3788], ["H", "2i", 0.2573, 0.7488, 0.8125], ["H", "2i", 0.274, 0.4288, 0.8166], ["H", "2i", 0.2277, 0.432, 0.1241], ["H", "2i", 0.3573, 0.3429, 0.0762], ["H", "2i", 0.4113, 0.609, 1.0193], ["H", "2i", 0.4593, 0.4472, 0.5973], ["O", "2i", 0.1373, 0.7585, 0.4513], ["O", "2i", 0.2111, 0.7295, 0.2031], ["O", "2i", 0.4087, 0.3598, 0.6367], ["O", "2i", 0.4767, 0.3348, 0.3875], ["N", "2i", 0.1278, 0.5485, 0.8708], ["Cl", "2i", 0.2265, 0.0774, 0.7171], ["Cl", "2i", 0.3812, 0.0188, 0.113]], "relaxed_in": "r²SCAN+rVV10", "starting_structure": "a measured one from the Crystallography Open Database"}, "values": {"band_gap_eV": 2.24, "gap_type": "indirect", "valence_top_at": "zone-boundary point k = (0, 0.5, −0.5)", "conduction_bottom_at": "zone-boundary point k = (0, 0, 0.5)", "least_direct_gap_eV": 2.28, "least_direct_gap_at": "zone-boundary point k = (0, 0, 0.5)", "band_gap_with_spin_orbit_eV": 2.24}, "ground_state": {"method": "r²SCAN+rVV10", "program": "dft", "energy_above_hull_meV_per_atom": 259, "band_gap_eV": 1.45, "magnetic_order": "none"}, "notes_on_the_results": {"notes": ["Spin–orbit coupling doesn't change the gap in r²SCAN on this structure, and so is taken not to change HSE06's.", "The remaining notes are on the crystal's structure and ground state.", "The crystal's relaxation moved far from the starting structure.", "Its volume ends 10% smaller than in the measured structure from which it began. The calculation leaves out thermal and zero-point expansion."]}, "run_times": {"this_property": ["HSE06 single point with band energies (60 atoms, 3×3×3 k-mesh, bands at 7 k-points): 72 s on 32 vCPUs (Intel Xeon).", "r²SCAN single point, 2 runs (60 atoms): 6 s (3×3×3 k-mesh) and 14 s (72 k-points) on 16 vCPUs (AMD EPYC).", "r²SCAN single point with band energies, 3 runs (60 atoms, 3×3×3 k-mesh): from 9 s (bands at 30 k-points) to 22 s (bands at 107 k-points) on 16 vCPUs, summing to 47 s.", "r²SCAN+SOC single point with band energies (60 atoms, 3×3×3 k-mesh, with a search for the band edges over many further k-points): 66 s on 16 vCPUs (Intel Xeon).", "Together these used 74 vCPU-minutes.", "Of these, the runs added for a study of the band edges with spin–orbit coupling (methods run: r²SCAN, r²SCAN+SOC) used 35 vCPU-minutes.", "A calculation may also rest on runs that weren't added for it."]}}